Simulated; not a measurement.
{"property": "cleavage", "host": "HfSi2", "host_structure": "C49", "plane": "(0 1 0)", "series": ["The cleavage of C49 HfSi2", "The cleavage of C49 crystals on (0 1 0)"], "definition": "The work of separation is the energy to part the crystal at a cut, per unit area, and so is the sum of the two new faces' energies. The rigid one moves the two sides apart with no atom relaxed, and the traction is its slope with the opening. The cut is the one with the lowest relaxed work that was found in the plane's own cell, and the lowest work also counts any wider cell that was searched. Griffith's toughness is the stress intensity at which a sharp mode-I crack on this plane releases the lowest work, by anisotropic elasticity in plane strain. It is given as a range over the directions of the crack's front. It leaves out lattice trapping and plastic flow, so a ductile metal's real toughness is far higher. The z axis is the plane's normal, so a slab's upper face is (0 1 0).", "method": "r²SCAN in VASP 6.6.1 (a patched build), on 18 atoms that are 21.9 Å thick, in a cell of 3.64 × 3.66 Å, with about 12.5 Å of vacuum once they're apart. The learned potential PET-MAD ranked 6 cuts of the plane's own cell, and searched the lowest for other forms, in 128 relaxations from shakes and bursts of heat. It searched 3 doubled cells likewise, for reconstructions and stepped cuts, in 940 more. r²SCAN then relaxed the starts that are listed, and every value and structure here is DFT's. No atom was added or removed, and a reconstruction of a longer period would be missed. Proposed forms in which a layer peels off were left out, since in a metastable crystal they begin another phase. So were clean faces on which the search's heat or hard shakes had put an atom on another element's site, or sunk one metal below another, which takes diffusion. The slab's middle, with 4 of its atoms, was held as in the crystal. The rest was relaxed on 48 k-points, and the energy is on 108 k-points, with Methfessel–Paxton smearing of 0.2 eV and, where its faces differ, a dipole correction. A relaxation had that only if the slab has a gap and its two vacuum levels differ by over 1 eV. The closed cell has the same points in the plane, and its cut was opened by lengthening its third vector, with fewer points along that as it opens, which can move the curve's tail by up to 3% of the work. All values are from plane waves to 600 eV and the PAW datasets Hf_sv_GW and Si. Stresses were corrected for the basis's Pulay stress. Moments, parallel on each face, were tried on any d elements among the atoms that lose bonds. A magnetic state is given if it's over 4 meV lower, so where moments are just setting in, a traction can be too high by a few per cent of the peak. PBEsol, RPBE and r²SCAN+rVV10 repeated the key energies, and the traction at r²SCAN's peak, as single points on its structures, strained to their own lattices, but for r²SCAN+rVV10, which is on r²SCAN's. The other functionals had the starting moments of r²SCAN's magnetic states, and tried no others. Bader's charges are from critic2. Neighbours are listed out to 3.15 Å, or to 1.22 times the nearest one's distance if that is more, and gaps are those on the k-mesh. There is no spin–orbit coupling, zero-point motion or temperature.", "known_errors": "The main method missed its check against published measurements, most of them taken from abstracts or at second hand: Griffith's toughness was off by 64% (1.3 MPa√m) at the median of 12 measured planes of metallic crystals, and too low in 9, as plastic flow adds to the real one, and the order was right in 60% of the pairs whose measurements differ by over 30%. The plane of lowest toughness was one that is seen to cleave most readily in 36 of 47 crystals. In a sample of planes, a finer k-mesh or a thicker slab moved the work by under 1%, but by 3% where a face reconstructs deeply. Single points in a second code, our DFT code, on the same structures gave most works within 2%, and all within about 4%. With dispersion a slab still attracts its images: twice the vacuum raised such functionals' works by up to 0.013 J/m², which is 3% of a layered crystal's. A harder search of the wider cells was then added wherever a wider form competes, except in metallic elements, but such a plane may have a still lower one. The traction is that of the cut of the lowest rigid work, and on the learned potential another cut's peak is over 10% lower in 4% of planes.", "rigid_work_of_separation_J_per_m2": {"r2SCAN": 3.82, "PBEsol": 3.98, "RPBE": 3.26, "r2SCAN+rVV10": 4.28}, "relaxed_work_of_separation_J_per_m2": {"r2SCAN": 3.7, "PBEsol": 3.82, "RPBE": 3.14, "r2SCAN+rVV10": 4.16}, "relaxed_work_of_separation_in_a_wider_cell_J_per_m2": {"r2SCAN": 3.32, "PBEsol": 3.75, "RPBE": 2.85, "r2SCAN+rVV10": 3.8}, "agreement_on_the_lowest_work": "The methods span 0.95 J/m², or 28% of their mean size.", "peak_traction_GPa": {"r2SCAN": 28.8, "PBEsol": 29.3, "RPBE": 25.7, "r2SCAN+rVV10": 29.7}, "agreement_on_the_traction": "The methods span 4 GPa, or 14% of their mean size.", "opening_at_the_peak_r2SCAN_ang": 0.6, "Griffith_toughness_r2SCAN_MPa_sqrt_m": [0.84, 0.85], "stiffness_along_the_normal_r2SCAN_GPa": 194, "cut": {"bonds_broken_in_the_cell": "2 Si–Si of 2.39 Å, 4 Hf–Si of 2.95 Å", "outermost_atoms": "1 Si on both faces", "gap_between_its_atomic_planes_ang": 1.55, "bonds_broken_per_nm2": 45.1, "rigid_work_per_broken_bond_r2SCAN_eV": 0.53}, "perfect_crystal_r2SCAN": {"space_group": "Cmcm (63)", "conventional_cell_to_which_the_indices_refer": {"a_ang": 3.656, "b_ang": 14.596, "c_ang": 3.642}, "atoms": [{"element": "Si", "neighbours_ang": "2 Si at 2.390, 4 Hf at 2.693, 2 Hf at 2.952", "bader_charge_e": -0.86}, {"element": "Hf", "neighbours_ang": "4 Si at 2.693, 4 Si at 2.785, 2 Si at 2.952", "bader_charge_e": 1.41}, {"element": "Si", "neighbours_ang": "4 Si at 2.580, 4 Hf at 2.785", "bader_charge_e": -0.55}]}, "rigid_opening_r2SCAN": {"columns": ["opening_ang", "energy_J_per_m2", "traction_GPa"], "rows": ["0 | 0.0 | -0.08", "0.15 | 0.11 | 14.0", "0.3 | 0.392 | 23.0", "0.45 | 0.776 | 27.6", "0.6 | 1.201 | 28.8", "0.8 | 1.765 | 27.1", "1.05 | 2.373 | 22.6", "1.4 | 3.021 | 13.8", "1.9 | 3.457 | 5.35", "2.6 | 3.678 | 1.79", "3.6 | 3.776 | 0.54", "apart | 3.818 | –"]}, "starts_on_the_coarser_mesh_r2SCAN": [{"start": "the rigid cut", "cut": {"bonds_broken_in_the_cell": "4 Si–Si of 2.58 Å, 4 Hf–Si of 2.79 Å", "outermost_atoms": "1 Si on both faces", "shape": "it shares one atomic plane's atoms between the sides"}, "work_J_per_m2": 6.71}, {"start": "the rigid cut", "work_J_per_m2": 3.7, "ended": "as the one given"}, {"start": "the rigid cut", "cut": {"bonds_broken_in_the_cell": "4 Hf–Si of 2.79 Å", "outermost_atoms": "1 Hf on the upper face and 2 Si on the lower", "gap_between_its_atomic_planes_ang": 2.1}, "work_J_per_m2": 4.27}, {"start": "the potential's lowest", "cut": {"bonds_broken_in_the_cell": "4 Si–Si of 2.58 Å, 4 Hf–Si of 2.79 Å", "outermost_atoms": "1 Si on both faces", "shape": "it shares one atomic plane's atoms between the sides"}, "work_J_per_m2": 3.9}, {"start": "a shake of the best", "work_J_per_m2": 3.7}, {"start": "the potential's lowest", "cells": 2, "cut": "another, which is stepped", "work_J_per_m2": 3.32, "ended": "as the one given"}, {"start": "the potential's lowest", "cells": 2, "cut": "another, which is stepped", "work_J_per_m2": 3.37}], "relaxed_slab_r2SCAN": {"work_function_eV": 4.18, "outermost_atoms_of_either_face": [{"element": "Si", "depth_ang": 0.0, "moved_outwards_ang": -0.23, "moved_sideways_ang": 0.0, "neighbours_ang": "4 Hf at 2.640, 2 Si at 3.210", "bader_charge_e": -0.85}, {"element": "Hf", "depth_ang": 0.56, "moved_outwards_ang": -0.02, "moved_sideways_ang": 0.0, "neighbours_ang": "4 Si at 2.640, 4 Si at 2.773", "bader_charge_e": 1.35}], "structure": {"cell_ang": [[3.642, 0.0, 0.0], [0.0, 3.656, 0.0], [0.0, 0.0, 32.8]], "atoms_ang": ["Si -2.731 0.000 6.484", "Hf -0.910 1.828 7.045", "Si -0.910 0.000 9.127", "Si -2.731 1.828 9.139", "Hf -2.731 0.000 11.245", "Si -0.910 1.828 11.995", "Si -2.731 1.828 13.546", "Hf -0.910 3.656 14.319", "Si -0.910 1.828 16.421", "Si -2.731 3.656 16.427", "Hf -2.731 1.828 18.528", "Si -0.910 3.656 19.302", "Si -2.731 3.656 20.852", "Hf -0.910 5.484 21.602", "Si -0.910 3.656 23.708", "Si -2.731 5.484 23.720", "Hf -2.731 3.656 25.802", "Si -0.910 5.484 26.363"]}}, "slab_in_the_wider_cell_r2SCAN": {"cell": "3.64 × 7.31 Å", "sort": "a stepped cut, which shares the atoms otherwise between the sides", "work_function_eV": {"upper_face": 4.52, "lower_face": 4.74}, "outermost_atoms_of_the_upper_face": [{"element": "Si", "depth_ang": 0.0, "neighbours_ang": "1 Si at 2.311, 4 Hf at 2.862", "bader_charge_e": -0.6}, {"element": "Hf", "depth_ang": 1.41, "neighbours_ang": "2 Si at 2.648, 2 Si at 2.692, 1 Si at 2.808, 2 Si at 2.862, 1 Si at 2.892", "bader_charge_e": 1.43}, {"element": "Si", "depth_ang": 1.73, "neighbours_ang": "2 Si at 2.487, 4 Hf at 2.692", "bader_charge_e": -0.91}, {"element": "Si", "depth_ang": 2.31, "neighbours_ang": "1 Si at 2.311, 2 Si at 2.321, 4 Hf at 2.648, 2 Hf at 2.811", "bader_charge_e": -1.19}], "outermost_atoms_of_the_lower_face": [{"element": "Si", "depth_ang": 0.0, "neighbours_ang": "1 Si at 2.290, 2 Si at 2.325, 2 Hf at 2.917, 1 Si at 3.065", "bader_charge_e": -0.44}, {"element": "Si", "depth_ang": 0.1, "neighbours_ang": "2 Si at 2.325, 2 Hf at 2.795, 2 Si at 3.116", "bader_charge_e": -0.1}, {"element": "Si", "depth_ang": 0.66, "neighbours_ang": "1 Si at 2.290, 1 Si at 2.423, 2 Hf at 2.820, 2 Hf at 3.049", "bader_charge_e": -0.47}, {"element": "Hf", "depth_ang": 2.04, "neighbours_ang": "2 Si at 2.685, 2 Si at 2.717, 1 Si at 2.797, 2 Si at 2.820, 1 Si at 2.907, 1 Si at 3.078", "bader_charge_e": 1.45}, {"element": "Hf", "depth_ang": 2.25, "neighbours_ang": "2 Si at 2.671, 2 Si at 2.681, 2 Si at 2.794, 1 Si at 2.904, 2 Si at 2.917, 2 Si at 3.049", "bader_charge_e": 1.43}], "structure": {"cell_ang": [[3.642, 0.0, 0.0], [0.0, 7.312, 0.0], [0.0, 0.0, 34.4]], "atoms_ang": ["Si -0.911 -2.080 6.194", "Si -0.911 3.659 13.544", "Si -0.911 0.113 6.853", "Si -2.732 3.790 6.295", "Hf -2.732 -1.742 8.448", "Hf -2.732 1.770 8.229", "Si -0.911 0.045 9.275", "Si -0.911 3.652 8.820", "Si -2.732 0.016 10.759", "Si -2.732 3.632 10.461", "Hf -0.911 1.866 11.432", "Hf -0.911 5.460 11.439", "Si -0.911 -0.009 13.544", "Si -0.911 5.477 20.872", "Si -2.732 1.836 13.540", "Si -2.732 5.481 13.538", "Hf -2.732 0.000 15.656", "Hf -2.732 3.656 15.656", "Si -0.911 1.828 16.427", "Si -0.911 5.484 16.427", "Si -2.732 1.828 17.974", "Si -2.732 5.484 17.974", "Hf -0.911 3.656 18.745", "Hf -0.911 7.312 18.745", "Si -0.911 1.834 20.872", "Si -2.732 7.313 27.388", "Si -2.732 3.657 20.849", "Si -2.732 7.313 20.861", "Hf -2.732 1.867 22.975", "Hf -2.732 5.445 22.976", "Si -0.911 3.656 23.964", "Si -0.911 7.312 23.638", "Si -2.732 3.657 25.658", "Si -2.732 7.312 25.077", "Hf -0.911 5.614 25.978", "Hf -0.911 9.012 25.977"]}}, "run_times": ["r²SCAN relaxation of the crystal, in VASP (6 atoms): 1,056 s on 32 vCPUs (AMD EPYC).", "a search of cuts and their faces on the learned potential PET-MAD (18 atoms): 245 s on 16 vCPUs (Intel Xeon).", "r²SCAN relaxation of a slab, in VASP, 4 runs (18 atoms): 323 to 1,263 s each on 16 vCPUs (AMD EPYC, Intel Xeon).", "r²SCAN trial of moments, in VASP (18 atoms): 713 s on 16 vCPUs (AMD EPYC).", "r²SCAN relaxation of a slab, from a shake, in VASP (18 atoms): 800 s on 16 vCPUs (AMD EPYC).", "r²SCAN single point of a slab, in VASP, 5 runs (18 atoms): 250 to 1,015 s each on 16 vCPUs (AMD EPYC).", "r²SCAN single point of the closed cell, in VASP (18 atoms): 602 s on 16 vCPUs (AMD EPYC).", "r²SCAN single point of a partly opened cut, in VASP, 10 runs (18 atoms): 210 to 505 s each on 16 vCPUs (AMD EPYC, Intel Xeon).", "PBEsol relaxation of the crystal, in VASP (6 atoms): 187 s on 32 vCPUs (Intel Xeon).", "PBEsol single point of the closed cell, in VASP (18 atoms): 178 s on 16 vCPUs (AMD EPYC).", "PBEsol single point of a slab, in VASP, 2 runs (18 atoms): 175 to 269 s each on 16 vCPUs (AMD EPYC).", "PBEsol single point of a partly opened cut, in VASP (18 atoms): 246 s on 16 vCPUs (AMD EPYC).", "RPBE relaxation of the crystal, in VASP (6 atoms): 178 s on 32 vCPUs (AMD EPYC).", "RPBE single point of the closed cell, in VASP (18 atoms): 205 s on 16 vCPUs (AMD EPYC).", "RPBE single point of a slab, in VASP, 2 runs (18 atoms): 241 to 249 s each on 16 vCPUs (AMD EPYC).", "RPBE single point of a partly opened cut, in VASP (18 atoms): 161 s on 16 vCPUs (AMD EPYC).", "r²SCAN+rVV10 single point of the closed cell, in VASP (18 atoms): 246 s on 16 vCPUs (AMD EPYC).", "r²SCAN+rVV10 single point of a slab, in VASP, 2 runs (18 atoms): 516 to 629 s each on 16 vCPUs (AMD EPYC).", "r²SCAN+rVV10 single point of a partly opened cut, in VASP (18 atoms): 563 s on 16 vCPUs (AMD EPYC).", "a search of faces in a wider cell on the learned potential PET-MAD, 6 runs (36 atoms): 318 to 753 s each on 16 vCPUs (AMD EPYC, Intel Xeon).", "r²SCAN relaxation of a slab, in VASP, 4 runs (36 atoms): 555 to 2,154 s each on 32 vCPUs (AMD EPYC, Intel Xeon).", "r²SCAN trial of moments, in VASP (36 atoms): 1,174 s on 32 vCPUs (AMD EPYC).", "r²SCAN single point of a slab, in VASP, 2 runs (36 atoms): 675 to 1,359 s each on 32 vCPUs (AMD EPYC).", "PBEsol single point of a slab, in VASP, 2 runs (36 atoms): 412 to 1,079 s each on 32 vCPUs (AMD EPYC, Intel Xeon).", "RPBE single point of a slab, in VASP, 2 runs (36 atoms): 391 to 839 s each on 32 vCPUs (AMD EPYC, Intel Xeon).", "r²SCAN+rVV10 single point of a slab, in VASP, 2 runs (36 atoms): 1,096 to 2,044 s each on 32 vCPUs (Intel Xeon).", "r²SCAN phonons and stiffness of the unstrained crystal, in VASP (36 atoms): 3,408 s on 32 vCPUs (Intel Xeon)."]}